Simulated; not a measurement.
{"formula": "PrMn2Si2", "space_group": "I4/mmm", "property": "optical response and colour of a metal", "method": {"name": "r²SCAN", "program": "our DFT code", "known_error": "In our tests on 21 metals, its reflectance near 633 nm missed the measured one by 4 percentage points in the median, but by 19 to 28 in copper, TiN and AuAl₂, and in an earlier test by 38 in VN."}, "notes": ["The spectrum is that of independent particles, without local fields or spin–orbit coupling. The free electrons' damping isn't calculated, but taken as 0.1 eV. The transitions between bands are smeared by 0.1 eV, and their lifetimes, which would smooth peaks and dips, are left out.", "A reflectance is a flat surface's at normal incidence, and the colour is that of its mirror reflection in daylight. They and ε are means over polarisations. The film is free-standing and has that mean ε, and the sunlight is AM1.5G. The sphere is far smaller than the wavelength, and a value for a range is a mean over photon energy. The dip is the lowest clear local minimum from 390 to 750 nm, and its place is only rough.", "These are the figures of the magnetic order that is given, and can change much with that order. The plasma energy and colour can be far off if the moments are false. The 4f electrons of Pr are held in the core, so every transition from or to them is missing.", "The lowest plasmon is taken as the first energy at which ε₁ rises through zero with an ε₂ under 2, or under 5 if that zero is sharp. The strongest peak of energy loss can lie far higher. Over 8 eV ε₁ often grazes zero, so the plasmon can be many eV wide, and another zero could have counted. Its energy hasn't been tested against measurement.", "The remaining notes are on the crystal's structure and ground state.", "Pr is calculated as trivalent, with its 4f electrons held in the core, so their moment and levels are left out. Its PAW file is pslibrary's, regenerated with an added f projector that was set by agreement with VASP.", "r²SCAN can give a metal moments that are too large, or that the real one lacks, and can choose the wrong order.", "r²SCAN's large moments on Mn made several metals' volumes over 5% too large in our tests."], "caution": "The crystal's structure or ground state is in some doubt; see the notes after the results.", "values": {"unscreened_plasma_energy_of_free_electrons_eV": 2.45, "least_unscreened_plasma_energy_over_polarisations_eV": 2.23, "polarisation_of_plasmon_and_onset": "along c", "lowest_plasmon_eV": 15.3, "interband_onset_eV": null, "reflectance_percent": {"450 nm": 46, "550 nm": 51, "633 nm": 45, "650 nm": 45}, "permittivity_at_633_nm": {"ε1": 13, "ε2": 16}, "dip_in_reflectance": {"wavelength_nm": 410, "reflectance_percent": 43}, "interband_ε2": {"0.5 eV": 19, "0.75 eV": 24, "1 eV": 19, "1.25 eV": 20, "1.5 eV": 18, "2 eV": 17, "3 eV": 13, "5 eV": 11}, "colour_CIELAB": {"L*": 76, "a*": -5, "b*": 3, "C*": 6}, "sunlight_absorbed_by_an_opaque_piece_percent": 52, "daylight_through_a_10_nm_film_percent": 21, "width_of_hyperbolic_range_eV": 0.0, "absorption_of_a_small_sphere_in_water_um2_per_um3": {"400 to 700 nm": 12, "700 to 1350 nm": 4.6}, "mean_interband_ε2_from_800_to_2500_nm": 20}, "structure": {"cell": {"a": 4.149, "c": 10.482}, "sites": [["Pr", "2a", 0, 0, 0], ["Mn", "4d", 0, 0.5, 0.25], ["Si", "4e", 0, 0, 0.382]], "relaxed_in": "r²SCAN", "starting_structure": "a measured one from the Crystallography Open Database"}, "ground_state": {"method": "r²SCAN", "program": "our DFT code", "energy_above_hull_meV_per_atom": 0, "magnetic_order_without_4f_moments": "antiferromagnetic"}, "notes_on_the_results": {"notes": ["The free electrons' plasma energy is 2.45 eV (2.2 across c and 2.8 along c). The plasmon is given for light polarised along c, where the crystal conducts best. That polarisation's ε₁ first rises through zero at 0.44 eV, but with an ε₂ of 21 that is too damped to count as a plasmon. The lowest zero that is sharp, or has little loss, is the plasmon at 15.30 eV.", "Up to 8 eV, the mean ε₂ of the transitions between bands has local peaks of 26 at 0.7 eV and 23 at 2.2 eV. For light polarised along c, the ε₂ of the transitions between bands is already over 1 at 0.3 eV, the lowest energy that is looked at, so no onset is given. A clear window, in which it stays under 1 just above the plasmon, is looked for only where the plasmon lies under 5 eV.", "At 633 nm, depending on the polarisation, it reflects 43% across c and 51% along c, a contrast of 8 points.", "The absorption of a small sphere of it in water has no strong, clear peak between 0.5 and 5 eV, but rises to 44 μm² per μm³ by 5 eV. The sphere's plasmon needs ε₁ near −3.5 and a small ε₂.", "From 3.17 eV to 4.35 eV, ε₁ is negative for one polarisation and positive for another, and that is the widest of several such stretches. But to count as hyperbolic it has to be larger in size than ε₂ in both, and no such range is 0.05 eV wide. Within that stretch it comes nearest at 3.50 eV, where ε is 2.9 + 12i across c and −3.0 + 12i along c.", "The remaining notes are on the crystal's structure and ground state.", "Its volume ends 6% larger than in the measured structure from which it began, which is beyond the usual error."]}, "run_times": {"this_property": ["Our DFT code, r²SCAN single point with independent-particle optics (5 atoms, 1,568 k-points, 43 empty bands, spin-polarised): 13 min on 4 vCPUs (AMD EPYC)."]}}